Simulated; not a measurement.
{"formula": "TiW7", "space_group": "Im-3m", "property": "plasma frequency and Fermi velocity", "method": {"name": "r²SCAN", "program": "The DFT code and BoltzTraP2 26.3.1", "known_error": "In our tests on 28 metals, its plasma frequencies missed the measured ones by 13% in the median and were mostly too high, most of all in the magnets Fe and FeSn, at 1.7 and 2.6 times the measured."}, "notes": ["BoltzTraP2 interpolated the bands from 2600 irreducible k-points. The sums over the Fermi surface are at 300 K, without spin–orbit coupling. The plasma frequency is Drude's, unscreened. All electrons are taken to have one mean free path λ, which isn't calculated. Correlations that make electrons heavier are left out."], "structure": {"cell": {"a": 6.325}, "sites": [["Ti", "2a", 0, 0, 0], ["W", "6b", 0, 0.5, 0.5], ["W", "8c", 0.25, 0.25, 0.25]], "relaxed_in": "r²SCAN", "starting_structure": "an ordered model of a disordered alloy, made by putting other elements into a structure from the Materials Project or the Crystallography Open Database and relaxing it with the learned potential PET-OMat"}, "values": {"plasma_frequency_eV": 5.82, "rms_fermi_velocity_1e5_m_per_s": 7.71, "resistivity_times_mean_free_path_1e-16_ohm_m2": 12.3}, "ground_state": {"method": "r²SCAN", "program": "dft", "energy_above_hull_meV_per_atom": 7, "magnetic_order": "none"}, "notes_on_the_results": {"notes": ["The remaining notes are on the crystal's structure and ground state.", "The crystal lies 7 meV per atom above another structure of this formula, one from OQMD in space group P4/mmm."]}, "run_times": {"this_property": ["r²SCAN single point with band energies, 3 runs (8 atoms, 7×7×7 k-mesh): from 7 s (bands at 35 k-points) to 9 s (bands at 165 k-points) on 4 vCPUs (AMD EPYC), summing to 25 s.", "r²SCAN single point with band energies, 9 runs (8 atoms, 7×7×7 k-mesh): from 6 s (bands at 320 k-points) to 20 s (bands at 1,300 k-points) on 16 vCPUs (AMD EPYC), summing to 99 s.", "BoltzTraP2, band interpolation and Boltzmann transport, 6 runs (8 atoms, 13 bands): from 19 s (72 irreducible k-points) to 1.8 min (2,600 irreducible k-points) on 4 vCPUs (Intel Xeon), summing to 4.0 min.", "Together these used 44 vCPU-minutes."]}}